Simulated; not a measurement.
{"formula": "Rb2LaPuO6", "space_group": "Fm-3m", "property": "band gap", "method": {"name": "HSE06, without phonons or spin–orbit coupling", "program": "dft", "known_error": "We have no test on such magnets, and in our tests on four magnetic dioxides of actinides HSE06 missed the measured gap by 0.3 eV on average."}, "notes": ["Whether the gap is direct is judged in the zone of the magnetic cell, which is twice as large as the crystal's primitive cell and folds its bands.", "Spin–orbit coupling, which is left out, splits a partly filled f shell, and may change this gap markedly.", "The remaining notes are on the crystal's structure and ground state.", "A partly filled 5f shell has several states in r²SCAN, and a calculation can end in one that is up to 0.1 eV per atom above the lowest, with another gap and another ranking of the magnetic orders.", "r²SCAN puts the filled 5f levels of plutonium too high and the empty ones too low, so the real gap may be much wider than r²SCAN's, as it was by 1.5 to 2 eV in our tests of three dioxides.", "r²SCAN can choose the wrong magnetic order, or give one to a crystal that really has none."], "caution": "The crystal's structure or ground state is in some doubt; see the notes after the results.", "values": {"band_gap_eV": 3.26, "gap_type": "indirect, but nearly direct", "least_direct_gap_eV": 3.27, "band_gap_with_spin_orbit_eV": null}, "structure": {"cell": {"a": 8.812}, "sites": [["Rb", "8c", 0.25, 0.25, 0.25], ["La", "4a", 0, 0, 0], ["Pu", "4b", 0.5, 0.5, 0.5], ["O", "24e", 0.2722, 0, 0]], "relaxed_in": "r²SCAN", "starting_structure": "a calculated one from the Alexandria database"}, "ground_state": {"method": "r²SCAN", "program": "dft", "energy_above_hull_meV_per_atom": 0, "band_gap_eV": 2.1, "band_gap_with_spin_orbit_eV": 1.51, "magnetic_order": "antiferromagnetic"}, "notes_on_the_results": {"notes": ["HSE06 with spin–orbit coupling isn't set up here for magnets. The change that the coupling makes in r²SCAN would leave a gap of 2.67 eV, but what it does to this partly filled shell there needn't hold in HSE06.", "The remaining notes are on the crystal's structure and ground state.", "The ground state's moments on plutonium are the spins alone, without the orbital moments that spin–orbit coupling brings. The real moments on plutonium, and their order, may be quite different, or they may vanish."]}, "run_times": {"this_property": ["HSE06 single point with band energies, 2 runs (20 atoms, 25 k-points, bands at 4 k-points, spin-polarised): 4.7 to 5.0 min each on 16 vCPUs (Intel Xeon).", "PBEsol+U single point, 2 runs (20 atoms, 16 k-points, spin-polarised): 18 to 21 s each on 4 vCPUs (Intel Xeon).", "PBEsol+U search for the lowest filling of the orbitals (20 atoms, 16 k-points, spin-polarised, light settings): 70 s on 4 vCPUs (Intel Xeon).", "Together these used 2.7 vCPU-hours."]}}